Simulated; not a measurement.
{"series": "The hops that limit the travel of guests with a vacancy of Zn in zinc-blende ZnS, at the charge -1", "what_changes": "the guest", "about": "These values are gathered from the members' own records, and the series may have further members that aren't given here. A pair of members is compared in the methods that have both. The methods disagree on it if two put it in opposite orders, each by more than any stated margin, and it's otherwise too close to tell if one is within that margin. Signs are counted likewise. A percentage is null where the mean size is within the margin. Agreement between methods doesn't show that they're right.", "quantities": [{"quantity": "the migration volume, in Å³", "methods_and_checks": ["Plane-wave PAW DFT, from supercells' stresses, with each method on its own lattice. This kind missed its check against measurements. The main methods missed five measured migration volumes, all small, by 93% of their mean size on average. Only one was in a host with a gap, germanium, where r²SCAN has the right sign but over twice the size. No saddle's anisotropy was checked. A migration volume can depend on the supercell's size, mostly in oxides and Ge. In r²SCAN a larger supercell changed 13 of 77 migration volumes by over 10% and 0.5 Å³, with a median of 19% among those. Ten of them were among the 32 in oxides, and two among the five in Ge."], "members": [{"member": "Al on a site of Zn paired with a vacancy of Zn", "note": "The atom that moves most is Al.", "r²SCAN": -4.5, "HSE06": -5.7, "PBEsol": -3.7}, {"member": "Ga on a site of Zn paired with a vacancy of Zn", "note": "The atom that moves most is Ga.", "r²SCAN": -4.5, "HSE06": -5.5, "PBEsol": -3.7}, {"member": "In on a site of Zn paired with a vacancy of Zn", "note": "The atom that moves most is Zn.", "r²SCAN": 2.7, "HSE06": 3.3, "PBEsol": 1.6}, {"member": "Sc on a site of Zn paired with a vacancy of Zn", "note": "The atom that moves most is Zn.", "r²SCAN": 9.2, "HSE06": 10.9, "PBEsol": 6.4}], "agreement": {"margin": 0.7, "all methods": {"on_each_member's_sign": {"agree": 4, "disagree": 0}, "on_each_pair's_order": {"agree": 5, "disagree": 0, "too_close_to_tell": 1}}, "HSE06 against r²SCAN": {"on_each_member's_sign": {"agree": 4, "disagree": 0}, "on_each_pair's_order": {"agree": 5, "disagree": 0, "too_close_to_tell": 1}, "mean_difference": 0.025, "mean_absolute_difference_as_percent_of_the_mean_size": 21.5, "mean_absolute_difference_in_changes_between_members_as_percent_of_their_mean_size": 21.3}, "PBEsol against r²SCAN": {"on_each_member's_sign": {"agree": 4, "disagree": 0}, "on_each_pair's_order": {"agree": 5, "disagree": 0, "too_close_to_tell": 1}, "mean_difference": -0.575, "mean_absolute_difference_as_percent_of_the_mean_size": 26.3, "mean_absolute_difference_in_changes_between_members_as_percent_of_their_mean_size": 26.3}}}]}